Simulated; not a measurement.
{"formula": "MoNi12In3", "space_group": "P4/mmm", "property": "relaxed structure and formation energy", "method": {"name": "r²SCAN", "program": "dft", "known_error": "On magnetic metals in our tests, it missed measured formation enthalpies by 0.08 eV per atom and volumes by 2% on average. Its competing phases and elements may have used any of our builds. Put on one zero, their energies agreed within 0.13 meV per atom in nine of ten, but about one magnetic run in fifty ended in another state."}, "notes": ["A learned potential took the relaxation's first steps, and DFT finished it. No distortion of lower symmetry was looked for, except any that an order of spins or orbitals brings, so the crystal may be unstable against one.", "The hull is built from a list of measured and predicted phases of these elements, in the same method. Most of those were relaxed by a learned potential and then loosely by DFT, which in a few left the potential's cell as it was.", "In our tests the cohesive energies of 22 transition metals missed by 0.4 eV per atom on average, and a compound carries its elements' errors in proportion.", "The states at the Fermi level are averaged over about 0.1 eV.", "A label such as Ni1 counts that element's sites, in the structure's order.", "The formation energy is relative to bcc Mo, ferromagnetic fcc Ni and tetragonal In.", "Our list of phases has no other structure of this formula, so none was compared."], "caution": "Some of these results are doubtful; see the notes after them.", "structure": {"cell": {"a": 3.669, "c": 14.661}, "sites": [["Mo", "1a", 0, 0, 0], ["Ni", "1c", 0.5, 0.5, 0], ["Ni", "1d", 0.5, 0.5, 0.5], ["Ni", "2h", 0.5, 0.5, 0.2442], ["Ni", "4i", 0, 0.5, 0.1155], ["Ni", "4i", 0, 0.5, 0.3735], ["In", "1b", 0, 0, 0.5], ["In", "2g", 0, 0, 0.2477]], "relaxed_in": "r²SCAN", "before_relaxation": {"source": "a guess, made by putting other elements into a known structure and scaling its cell", "space_group": "P4/mmm", "cell": {"a": 3.671, "c": 14.589}, "sites": [["Mo", "1a", 0, 0, 0], ["Ni", "1c", 0.5, 0.5, 0], ["Ni", "1d", 0.5, 0.5, 0.5], ["Ni", "2h", 0.5, 0.5, 0.25], ["Ni", "4i", 0, 0.5, 0.1246], ["Ni", "4i", 0, 0.5, 0.3759], ["In", "1b", 0, 0, 0.5], ["In", "2g", 0, 0, 0.2553]]}}, "values": {"formation_energy_eV_per_atom": -0.054, "energy_above_hull_meV_per_atom": 43, "cohesive_energy_eV_per_atom": 4.35, "band_gap_eV": 0.0, "states_at_fermi_level_per_eV_per_atom": 0.47, "unenhanced_sommerfeld_coefficient_mJ_per_K2_per_mol_of_atoms": 1.12, "density_g_per_cm3": 9.63, "volume_Å3_per_atom": 12.33, "magnetic_order": "ferromagnetic", "kind_of_order_is_decided_in_this_method": false, "net_moment_μB_per_formula_unit": 1.12, "dimensions_of_bonding": 3, "is_polar": false, "nearest_neighbours_Å": {"Mo–Ni": 2.5, "Ni–Ni": 2.5, "Ni–In": 2.59}, "neighbours": {"Mo": "12 Ni (8 at 2.50 and 4 at 2.59 Å) [cuboctahedron]", "Ni1": "8 Ni at 2.50 Å and 4 Mo at 2.59 Å [cuboctahedron]", "Ni2 and Ni3": "4 In at 2.59 Å and 8 Ni at 2.61 to 2.64 Å [cuboctahedron]", "Ni4": "2 Mo at 2.50 Å, 8 Ni (2 at 2.50, 4 at 2.59 and 2 at 2.63 Å) and 2 In at 2.67 Å [cuboctahedron]", "Ni5": "8 Ni (4 at 2.59, 2 at 2.61 and 2 at 2.64 Å) and 4 In (2 at 2.60 and 2 at 2.61 Å) [cuboctahedron]", "In1 and In2": "12 Ni at 2.59 to 2.67 Å [cuboctahedron]"}, "shortest_distances_of_other_pairs_Å": {"Mo–In": 3.63, "Mo–Mo": 3.67, "In–In": 3.67}, "lowest_mixture_of_other_formulas": [{"formula": "NiIn", "space_group": "P6/mmm", "share_of_atoms": 0.375, "formation_energy_eV_per_atom": -0.222, "structure_is_from": "the Materials Project"}, {"formula": "Ni", "share_of_atoms": 0.375}, {"formula": "MoNi3", "space_group": "Pmmn", "share_of_atoms": 0.25, "formation_energy_eV_per_atom": -0.054, "structure_is_from": "the Materials Project"}], "energy_above_that_mixture_meV_per_atom": 43}, "notes_on_the_results": {"notes": ["The magnetic order is undecided, since the lowest states are too close to rank with confidence. DFT often gives a metal weak moments that the real one lacks, so this one's may not be real."]}, "run_times": {"relaxation_and_ground_state": ["The learned potential PET-OMat, first guess at the structure, which DFT may not use (16 atoms): 11 s on 4 vCPUs (AMD EPYC).", "r²SCAN single point, 7 runs (16 atoms): from 18 s (196 k-points, light settings) to 60 s (196 k-points, spin-polarised, light settings) on 4 vCPUs (Intel Xeon), summing to 4.5 min.", "r²SCAN single point, 9 runs (spin-polarised): from 10 s (16 atoms, 256 k-points, light settings) to 99 s (32 atoms, 648 k-points) on 16 vCPUs (Intel Xeon), summing to 5.3 min.", "r²SCAN relaxation (16 atoms, 196 k-points, spin-polarised, 5 steps): 24 s on 16 vCPUs (Intel Xeon).", "r²SCAN single point, 6 runs (32 atoms, spin-polarised, light settings): from 3.1 min (128 k-points) to 8.8 min (100 k-points) on 16 vCPUs (Intel Xeon), summing to 31 min.", "r²SCAN single point with band energies (16 atoms, 1,296 k-points, bands at 123 k-points, spin-polarised): 57 s on 16 vCPUs (Intel Xeon).", "Together these used 10 vCPU-hours."]}}